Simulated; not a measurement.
{"property": "the formation energy and dipole of a step, from a vicinal face", "crystal": "WSi₂, in the C11b structure", "terrace": "(110)", "step": "the step along [1-10]", "vicinal_face": "(2 2 -1)", "PBEsol_sizes_ang": {"terraces' width": 15.64, "step's period": 4.53, "step's height": 2.27}, "series": ["The step along [1-10] on WSi₂(110), by the terraces' width", "The step along [1-10] between (110) terraces, on the (2 2 -1) faces of C11b crystals, by the crystal"], "method": "Plane-wave PAW DFT in VASP 6.6.1, in r²SCAN+rVV10, PBEsol, RPBE and LDA, with the datasets Si and W_sv (made for PBE), a cutoff of 400 eV and 0.3 eV of first-order Methfessel–Paxton smearing, from which the energies are extrapolated to none. In rVV10, b is 11.95. PBEsol relaxed the atoms, keeping their symmetry, until no force passed 0.010 eV/Å, with rough real-space projectors and 11 k-points in the whole zone. Each method's energy is a single point on that structure, stretched to the method's own bulk lattice, on 64 k-points in PBEsol and as dense a mesh in the others. Each slab's energy includes a small correction for the truncation of its Ewald sum. The runs have no spin. There is no spin–orbit, zero-point or thermal term. No reconstruction was tried, though some real faces and edges have one.", "definitions": "A vicinal face is a regular staircase of terraces and steps, each one layer high. The step's energy is the face's energy less that of its terraces, for each period or length of step, so it includes the steps' interaction at this spacing. The terraces' part is read from a straight line through the energies of relaxed flat slabs of 4 to 11 layers, whose single points have 625 k-points, at as many W atoms for the area projected on the terrace. That fit, and the mean that gives the terrace's work function, weight the thicker slabs more. The edge can end at different rows of atoms, and 3 such endings are given, from the lowest in PBEsol up. No edge with partly filled rows or swapped atoms was tried. An edge with more or less Si has an energy that depends on the chemical potentials. It's given midway between the limits that the pure elements set at 0 K, and at each limit, though other compounds may narrow that range. The dipole is the fall in the work function from the flat terrace's, times the face's area for each period of step and the vacuum's permittivity, and is positive with its positive end outward. Each slab was cut from the bulk crystal with a centre of inversion, so that its two faces are alike, and no atom is held. Lengths are in Å, and atoms are listed from the outermost in. Neighbours are those within 3.13 Å as cut. An atom's move and the mean change in its distances to them are from the slab as cut. Its d centre is the mean energy of its filled d states, relative to the Fermi level.", "known_errors": "This method missed our check against 13 measured step energies, some of which are free energies at high temperature. r²SCAN+rVV10's median error was 17% (PBEsol 11%, LDA 14%, RPBE 41%), within our mark of 20%, but only 61% of clearly different pairs came in the right order, where we asked for 80%. Its eight values on Cu, Ag, Pt and Pb were all within 20%, and two on TiN(100) within 31%. On Nb(110) it was five times the measured value, whose surface probably held oxygen. Its dipoles were 28% under the measured one on Cu(111), and 76% under on Pt(111). In PBEsol tests, steps' energies on Cu(111), Cu(100), Ru(0001), Mo(110) and Ir(111) stayed within ±1.5% in slabs 16 to 24 Å thick. Al's were up to 17% higher at 18 Å than at 24 Å with a denser k-mesh and wider smearing, and their dipoles were up to 3.5 times as large, or of the other sign. From 24 to 36 Å, four of Al's then stayed within ±3%, though their dipoles still moved by 10 to 28%. One on Ir(110) varied by ±9% from 18 to 30 Å, one on Pb(100) by ±10% from 18 to 24 Å, and one on Pb(111) by ±13% from 18 to 36 Å. On wide terraces of Cu and Ag, a k-mesh 1.7 times as dense each way moved them by 1 to 3%. Relaxing in each method moved those on Cu, Ru, Mo and TiN(100) by at most 0.5%. None of 13 steps found a lower structure when shaken in a cell twice as long.", "endings": [{"ending": "the first, in which the atom with fewest neighbours is Si, with 5, and each period has 1 more Si atom than the crystal and its terraces would have", "step_energy_meV_per_period": {"r²SCAN+rVV10": 2, "PBEsol": -92, "RPBE": -88, "LDA": -75}, "step_energy_meV_per_ang": {"r²SCAN+rVV10": 0.4, "PBEsol": -20.3, "RPBE": -19.1, "LDA": -16.7}, "agreement": "Its sign is too close to tell in at least one method, which is within 10 meV of zero.", "step_energy_at_the_W-rich_limit_meV_per_period": {"r²SCAN+rVV10": 249, "PBEsol": 243, "RPBE": 144, "LDA": 249}, "step_energy_at_the_Si-rich_limit_meV_per_period": {"r²SCAN+rVV10": -245, "PBEsol": -427, "RPBE": -319, "LDA": -400}, "changes_in_PBEsol's_energy_per_period_in_numerical_checks": {"a slab about 13 Å thick in place of 18": "+27 meV (29%)", "a k-mesh about 1.25 times as coarse each way": "+1 meV (1%)", "the two flat slabs of the nearest thicknesses in place of the line through all": "-24 meV (26%)"}, "trial_with_spin": "In r²SCAN+rVV10, on the relaxation's k-mesh and begun with 1 μB on each transition-metal atom, the thinner slab kept no moment over 0.05 μB.", "vicinal_face's_surface_energy_J_per_m2": {"r²SCAN+rVV10": 2.685, "PBEsol": 2.509, "RPBE": 2.09, "LDA": 2.569}, "vicinal_face's_work_function_eV": {"r²SCAN+rVV10": 4.35, "PBEsol": 4.4, "RPBE": 4.22, "LDA": 4.56}, "step_dipole_debye_per_period": {"r²SCAN+rVV10": -0.107, "PBEsol": -0.036, "RPBE": -0.103, "LDA": -0.009}, "change_in_PBEsol's_dipole_on_the_thinner_slab": "-0.012 debye (32%)", "in_PBEsol": {"missing_neighbours_per_period_beyond_the_terraces'": 4.0, "fall_in_the_step's_energy_by_relaxation_meV_per_period": 64, "slab": {"face": "(2 2 -1)", "atoms": {"Si": 64, "W": 31}, "thickness_in_the_terrace's_layers": 7.8, "cell_ang": [[4.532, 0.0, 0.0], [2.266, 15.801, 0.0], [0.0, 0.0, 29.6]], "upper_face's_atoms_that_lack_neighbours": ["Si at 4.53 13.21 23.39; 5 neighbours; moved by +0.00 +0.00 -0.19; bonds -1.6%", "Si at 2.27 11.83 23.35; 7 neighbours; moved by +0.00 -0.09 -0.04; bonds -1.5%", "W at 4.53 10.67 23.07; 8 neighbours; moved by +0.00 +0.03 -0.14; bonds -1.5%; d centre -2.51 eV", "Si at 2.27 9.37 23.04; 8 neighbours; moved by +0.00 +0.03 +0.02; bonds +0.1%", "Si at 4.53 8.02 22.85; 8 neighbours; moved by +0.00 -0.03 +0.02; bonds +0.3%", "W at 2.27 6.79 22.52; 8 neighbours; moved by +0.00 +0.03 -0.13; bonds -1.1%; d centre -2.31 eV", "Si at 4.53 5.50 22.52; 8 neighbours; moved by +0.00 +0.02 +0.06; bonds +0.5%", "Si at 2.27 4.15 22.32; 8 neighbours; moved by +0.00 -0.03 +0.05; bonds +0.5%", "W at 4.53 2.92 21.96; 8 neighbours; moved by +0.00 +0.03 -0.12; bonds -1.3%; d centre -2.33 eV", "Si at 2.27 1.65 21.94; 8 neighbours; moved by +0.00 +0.04 +0.04; bonds +0.4%", "Si at 4.53 0.31 21.77; 8 neighbours; moved by +0.00 +0.00 +0.06; bonds +0.5%", "Si at 2.27 13.59 21.54; 9 neighbours; moved by +0.00 +0.05 +0.20; bonds +1.3%", "W at 4.53 14.81 21.48; 9 neighbours; moved by +0.00 -0.02 -0.05; bonds -0.9%; d centre -2.61 eV"]}}}, {"ending": "the second, in which the atom with fewest neighbours is Si, with 5, and each period has no excess of either element", "step_energy_meV_per_period": {"r²SCAN+rVV10": 570, "PBEsol": 638, "RPBE": 415, "LDA": 663}, "step_energy_meV_per_ang": {"r²SCAN+rVV10": 125.6, "PBEsol": 140.8, "RPBE": 90.5, "LDA": 146.8}, "agreement": "The methods agree on its sign, and their range is 43% of their mean.", "changes_in_PBEsol's_energy_per_period_in_numerical_checks": {"a slab about 13 Å thick in place of 18": "+23 meV (4%)", "a k-mesh about 1.25 times as coarse each way": "+1 meV (0%)", "the two flat slabs of the nearest thicknesses in place of the line through all": "-22 meV (3%)"}, "trial_with_spin": "In r²SCAN+rVV10, on the relaxation's k-mesh and begun with 1 μB on each transition-metal atom, the thinner slab kept no moment over 0.05 μB.", "vicinal_face's_surface_energy_J_per_m2": {"r²SCAN+rVV10": 2.813, "PBEsol": 2.673, "RPBE": 2.201, "LDA": 2.735}, "vicinal_face's_work_function_eV": {"r²SCAN+rVV10": 4.44, "PBEsol": 4.49, "RPBE": 4.29, "LDA": 4.67}, "step_dipole_debye_per_period": {"r²SCAN+rVV10": -0.278, "PBEsol": -0.215, "RPBE": -0.237, "LDA": -0.209}, "change_in_PBEsol's_dipole_on_the_thinner_slab": "-0.034 debye (16%)", "in_PBEsol": {"missing_neighbours_per_period_beyond_the_terraces'": 4.0, "fall_in_the_step's_energy_by_relaxation_meV_per_period": 272, "slab": {"face": "(2 2 -1)", "atoms": {"Si": 64, "W": 32}, "thickness_in_the_terrace's_layers": 8.0, "cell_ang": [[4.532, 0.0, 0.0], [2.266, 15.801, 0.0], [0.0, 0.0, 29.8]], "upper_face's_atoms_that_lack_neighbours": ["Si at 3.40 13.54 23.96; 5 neighbours; moved by +0.00 -0.32 +0.19; bonds -0.1%", "W at 5.66 12.59 23.46; 7 neighbours; moved by +0.00 +0.03 -0.13; bonds -2.3%; d centre -2.36 eV", "Si at 3.40 11.25 23.40; 8 neighbours; moved by +0.00 -0.03 -0.01; bonds -1.1%", "Si at 5.66 9.98 23.20; 8 neighbours; moved by +0.00 -0.01 -0.02; bonds -0.2%", "W at 3.40 8.73 22.89; 8 neighbours; moved by +0.00 +0.03 -0.14; bonds -1.4%; d centre -2.41 eV", "Si at 1.13 7.45 22.88; 8 neighbours; moved by +0.00 +0.04 +0.04; bonds +0.5%", "Si at 3.40 6.09 22.68; 8 neighbours; moved by +0.00 -0.02 +0.03; bonds +0.5%", "W at 1.13 4.86 22.35; 8 neighbours; moved by +0.00 +0.03 -0.12; bonds -1.1%; d centre -2.33 eV", "Si at 3.40 3.58 22.32; 8 neighbours; moved by +0.00 +0.04 +0.04; bonds +0.4%", "Si at 1.13 2.23 22.14; 8 neighbours; moved by +0.00 -0.02 +0.05; bonds +0.4%", "Si at 3.40 15.53 21.79; 9 neighbours; moved by +0.00 +0.06 +0.07; bonds +1.5%", "W at 3.40 0.99 21.78; 8 neighbours; moved by +0.00 +0.03 -0.13; bonds -1.6%; d centre -2.43 eV", "Si at 5.66 14.25 21.66; 9 neighbours; moved by +0.00 +0.07 +0.13; bonds +0.5%"]}}}, {"ending": "the third, in which the atom with fewest neighbours is W, with 5, and each period has 1 fewer Si atom than the crystal and its terraces would have", "step_energy_meV_per_period": {"r²SCAN+rVV10": 1787, "PBEsol": 1867, "RPBE": 1525, "LDA": 1888}, "step_energy_meV_per_ang": {"r²SCAN+rVV10": 393.7, "PBEsol": 412.0, "RPBE": 332.7, "LDA": 417.9}, "agreement": "The methods agree on its sign, and their range is 20% of their mean.", "step_energy_at_the_W-rich_limit_meV_per_period": {"r²SCAN+rVV10": 1540, "PBEsol": 1532, "RPBE": 1294, "LDA": 1563}, "step_energy_at_the_Si-rich_limit_meV_per_period": {"r²SCAN+rVV10": 2034, "PBEsol": 2202, "RPBE": 1757, "LDA": 2212}, "changes_in_PBEsol's_energy_per_period_in_numerical_checks": {"a slab about 13 Å thick in place of 18": "+10 meV (1%)", "a k-mesh about 1.25 times as coarse each way": "+0 meV (0%)", "the two flat slabs of the nearest thicknesses in place of the line through all": "-22 meV (1%)"}, "trial_with_spin": "In r²SCAN+rVV10, on the relaxation's k-mesh and begun with 1 μB on each transition-metal atom, the thinner slab kept up to 0.08 μB on an atom, and changed in energy by +0 meV for each period of step, with its terrace and all that lies beneath.", "vicinal_face's_surface_energy_J_per_m2": {"r²SCAN+rVV10": 3.085, "PBEsol": 2.948, "RPBE": 2.444, "LDA": 3.011}, "vicinal_face's_work_function_eV": {"r²SCAN+rVV10": 4.09, "PBEsol": 4.16, "RPBE": 3.96, "LDA": 4.36}, "step_dipole_debye_per_period": {"r²SCAN+rVV10": 0.387, "PBEsol": 0.404, "RPBE": 0.416, "LDA": 0.373}, "change_in_PBEsol's_dipole_on_the_thinner_slab": "-0.036 debye (9%)", "in_PBEsol": {"missing_neighbours_per_period_beyond_the_terraces'": 4.0, "fall_in_the_step's_energy_by_relaxation_meV_per_period": 232, "slab": {"face": "(2 2 -1)", "atoms": {"W": 32, "Si": 62}, "thickness_in_the_terrace's_layers": 8.0, "cell_ang": [[4.532, 0.0, 0.0], [2.266, 15.801, 0.0], [0.0, 0.0, 29.4]], "upper_face's_atoms_that_lack_neighbours": ["W at 5.66 12.49 23.23; 5 neighbours; moved by +0.00 -0.07 -0.16; bonds -4.1%; d centre -2.08 eV", "Si at 3.40 11.34 23.21; 7 neighbours; moved by +0.00 +0.07 +0.01; bonds +0.0%", "Si at 5.66 9.97 22.98; 8 neighbours; moved by +0.00 -0.02 -0.04; bonds -0.4%", "W at 3.40 8.74 22.70; 8 neighbours; moved by +0.00 +0.04 -0.13; bonds -1.0%; d centre -2.37 eV", "Si at 1.13 7.45 22.69; 8 neighbours; moved by +0.00 +0.04 +0.05; bonds +0.6%", "Si at 3.40 6.09 22.49; 8 neighbours; moved by +0.00 -0.03 +0.03; bonds +0.6%", "W at 1.13 4.85 22.14; 8 neighbours; moved by +0.00 +0.02 -0.12; bonds -1.0%; d centre -2.34 eV", "Si at 3.40 3.57 22.12; 8 neighbours; moved by +0.00 +0.03 +0.04; bonds +0.4%", "Si at 1.13 2.22 21.94; 8 neighbours; moved by +0.00 -0.03 +0.05; bonds +0.4%", "W at 3.40 0.98 21.58; 8 neighbours; moved by +0.00 +0.02 -0.12; bonds -1.5%; d centre -2.39 eV", "Si at 3.40 15.54 21.57; 8 neighbours; moved by +0.00 +0.06 +0.05; bonds +0.2%", "Si at 5.66 14.20 21.45; 9 neighbours; moved by +0.00 +0.02 +0.12; bonds +0.6%", "W at 3.40 12.87 21.12; 9 neighbours; moved by +0.00 -0.02 -0.02; bonds +0.0%; d centre -2.68 eV"]}}}], "terrace's_surface_energy_J_per_m2": {"r²SCAN+rVV10": 2.713, "PBEsol": 2.556, "RPBE": 2.132, "LDA": 2.613}, "terrace's_work_function_eV": {"r²SCAN+rVV10": 4.3, "PBEsol": 4.38, "RPBE": 4.17, "LDA": 4.56}, "crystal's_formation_energy_eV_per_formula_unit": {"r²SCAN+rVV10": -0.99, "PBEsol": -1.34, "RPBE": -0.92, "LDA": -1.3}, "bulk_lattices_ang": {"r²SCAN+rVV10": {"a": 3.209, "c": 7.799}, "PBEsol": {"a": 3.204, "c": 7.819}, "RPBE": {"a": 3.242, "c": 7.893}, "LDA": {"a": 3.194, "c": 7.792}}, "doubts": ["Some of these results are doubtful; see the notes after them."], "notes_on_the_results": {"doubts": ["Of the first ending: A numerical check moves PBEsol's -92 meV by 27 meV, so the values may be off by about as much. The thinner slab moves PBEsol's dipole of -0.036 debye by 0.012, so the dipoles are only rough.", "The energy is negative in PBEsol, RPBE and LDA, by which the unreconstructed terrace may be unstable against forming steps."]}, "run_times": ["r²SCAN+rVV10 fit of a bulk lattice, in VASP, 3 runs (1 to 3 atoms): 93 to 1,597 s each on 16 vCPUs (AMD EPYC, Intel Xeon).", "PBEsol fit of a bulk lattice, in VASP, 3 runs (1 to 3 atoms): 35 to 336 s each on 16 vCPUs (AMD EPYC).", "RPBE fit of a bulk lattice, in VASP, 3 runs (1 to 3 atoms): 32 to 430 s each on 16 vCPUs (AMD EPYC).", "LDA fit of a bulk lattice, in VASP, 3 runs (1 to 3 atoms): 31 to 586 s each on 16 vCPUs (AMD EPYC, Intel Xeon).", "PBEsol relaxation of a slab, in VASP, 7 runs (33 to 96 atoms): 674 to 2,123 s each on 32 vCPUs (AMD EPYC, Intel Xeon).", "r²SCAN+rVV10 single point of a slab, in VASP, 8 runs (33 to 96 atoms): 498 to 6,659 s each on 32 vCPUs (AMD EPYC).", "PBEsol relaxation of a slab, in VASP, 7 runs (12 to 30 atoms): 367 to 2,693 s each on 16 vCPUs (AMD EPYC).", "r²SCAN+rVV10 single point of a slab, in VASP, 7 runs (12 to 30 atoms): 937 to 8,452 s each on 16 vCPUs (AMD EPYC, Intel Xeon).", "PBEsol single point of a slab, in VASP, 10 runs (33 to 96 atoms): 1,547 to 3,956 s each on 32 vCPUs (AMD EPYC, Intel Xeon).", "PBEsol single point of a slab, in VASP, 7 runs (12 to 30 atoms): 338 to 1,881 s each on 16 vCPUs (AMD EPYC).", "RPBE single point of a slab, in VASP, 4 runs (33 to 96 atoms): 1,084 to 3,876 s each on 32 vCPUs (AMD EPYC, Intel Xeon).", "RPBE single point of a slab, in VASP, 7 runs (12 to 30 atoms): 368 to 2,678 s each on 16 vCPUs (AMD EPYC, Intel Xeon).", "LDA single point of a slab, in VASP, 4 runs (33 to 96 atoms): 1,688 to 3,903 s each on 32 vCPUs (AMD EPYC, Intel Xeon).", "LDA single point of a slab, in VASP, 7 runs (12 to 30 atoms): 410 to 2,634 s each on 16 vCPUs (AMD EPYC)."]}